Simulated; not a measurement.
{"formula": "LiZnPO4", "space_group": "Cc", "property": "the electronic and static permittivities, Born charges and optical vibrations at Γ", "method": {"name": "the dielectric response, starting from the crystal as relaxed in r²SCAN", "program": "our DFT code", "run_in": "r²SCAN", "as_run": ["Our DFT code calculated the response to a field and the vibrations at Γ by perturbation theory in r²SCAN, for the relaxed crystal."], "by_quantity": ["birefringence: r²SCAN, of the electrons alone, at long wavelengths; in size", "refractive index: r²SCAN, of the electrons alone, at long wavelengths"], "in_general": "Perturbation theory gives the electronic permittivity and, except in most magnets, the Born charges. Where it can't take the ground state's functional, another stands in. Harmonic vibrations give the ions' part. Against measurements, r²SCAN's electronic permittivity was typically 5% off (HSE06's 2%), at worst 31% high or 66% low, and the top frequency 3%. Across 120 crystals, r²SCAN's static permittivity was typically 4% off below 20, and 21% above. Our DFT code gives the electrons' response and force constants. A repeat uses VASP. Our own scripts take slopes where runs give only forces or Berry phases, impose symmetry and sum rules, find the modes, and apply Gonze and Lee's formulas."}, "notes": ["Our DFT code calculated the response to a field and the vibrations at Γ by perturbation theory in r²SCAN, for the relaxed crystal."], "structure": {"cell": {"a": 17.239, "b": 9.734, "c": 17.083, "beta": 111.02}, "sites": [["Li", "4a", 0, 0.0327, 0], ["Li", "4a", 0.0272, 0.4379, 0.4981], ["Li", "4a", 0.0351, 0.3198, 0.7478], ["Li", "4a", 0.0666, 0.2117, 0.2492], ["Li", "4a", 0.2464, 0.2856, 0.9984], ["Li", "4a", 0.2807, 0.1917, 0.4984], ["Li", "4a", 0.2856, 0.0705, 0.7484], ["Li", "4a", 0.3159, 0.4609, 0.2493], ["Zn", "4a", 0.1213, 0.2132, 0.623], ["Zn", "4a", 0.1535, 0.3175, 0.1234], ["Zn", "4a", 0.1611, 0.437, 0.3729], ["Zn", "4a", 0.1867, 0.034, 0.8723], ["Zn", "4a", 0.3718, 0.0361, 0.1226], ["Zn", "4a", 0.4028, 0.4299, 0.6236], ["Zn", "4a", 0.4087, 0.3104, 0.8728], ["Zn", "4a", 0.4396, 0.2142, 0.3731], ["P", "4a", 0.1892, 0.0321, 0.0607], ["P", "4a", 0.2168, 0.4371, 0.562], ["P", "4a", 0.2199, 0.3118, 0.8099], ["P", "4a", 0.2503, 0.2162, 0.3115], ["P", "4a", 0.437, 0.2832, 0.0604], ["P", "4a", 0.4685, 0.1876, 0.5623], ["P", "4a", 0.4717, 0.0623, 0.8096], ["P", "4a", 0.4984, 0.4677, 0.3115], ["O", "4a", 0.0114, 0.1883, 0.8246], ["O", "4a", 0.0154, 0.25, 0.6375], ["O", "4a", 0.0443, 0.4063, 0.0777], ["O", "4a", 0.0507, 0.3514, 0.3254], ["O", "4a", 0.076, 0.029, 0.2999], ["O", "4a", 0.1123, 0.0317, 0.5722], ["O", "4a", 0.1386, 0.3496, 0.5476], ["O", "4a", 0.1457, 0.4099, 0.7933], ["O", "4a", 0.1719, 0.2504, 0.2349], ["O", "4a", 0.1745, 0.1877, 0.0461], ["O", "4a", 0.2011, 0.4737, 0.983], ["O", "4a", 0.2066, 0.031, 0.4859], ["O", "4a", 0.2045, 0.2147, 0.7346], ["O", "4a", 0.2303, 0.2206, 0.8871], ["O", "4a", 0.2342, 0.4655, 0.1375], ["O", "4a", 0.237, 0.2802, 0.3885], ["O", "4a", 0.261, 0.0599, 0.325], ["O", "4a", 0.2667, 0.0029, 0.1395], ["O", "4a", 0.293, 0.3436, 0.5776], ["O", "4a", 0.2993, 0.3974, 0.8261], ["O", "4a", 0.3281, 0.2748, 0.2992], ["O", "4a", 0.3604, 0.2199, 0.0727], ["O", "4a", 0.39, 0.0999, 0.5467], ["O", "4a", 0.3969, 0.159, 0.7933], ["O", "4a", 0.4204, 0.5001, 0.7341], ["O", "4a", 0.4246, 0.4394, 0.0473], ["O", "4a", 0.4511, 0.2229, 0.9829], ["O", "4a", 0.4554, 0.0351, 0.2344], ["O", "4a", 0.4553, 0.2805, 0.4854], ["O", "4a", 0.4843, 0.0277, 0.3879], ["O", "4a", 0.4828, 0.4694, 0.8875], ["O", "4a", 0.4843, 0.2826, 0.6388]], "relaxed_in": "r²SCAN", "starting_structure": "a measured one from the Crystallography Open Database"}, "values": {"electronic_permittivity": 2.57, "static_permittivity": 5.6, "refractive_index": 1.602, "birefringence": 0.011, "lowest_optical_vibration_at_Γ_in_cm⁻¹": 49, "highest_vibration_at_Γ_without_the_longitudinal_shift_in_cm⁻¹": 1130, "highest_vibration_at_Γ_with_the_longitudinal_shift_in_cm⁻¹": 1141}, "notes_on_the_results": {"notes": ["Electronic permittivity ε∞, with the ions held: 2.57 along b, and from 2.55 to 2.58 in the plane of a and c, with a mean of 2.57. Well below the gap and above the vibrations, the mean gives a refractive index of 1.602, and the birefringence is 0.011.", "Born charges in e, as means over directions, with their range over an element's sites: Li +1.06 to +1.07, Zn +2.10 to +2.12, P +3.30 to +3.33, O −1.65 to −1.59.", "Static permittivity, with the ions free and the cell held: 5.67 along b, and from 5.34 to 5.84 in the plane of a and c, with a mean of 5.62. Of the 3.05 that the ions add to the mean, 0.16 comes from the vibration at 205 cm⁻¹ (kinetic energy 51% O and 38% Zn). The polar vibrations' mean frequency, weighted by what each adds and taken over inverse squares, is 244 cm⁻¹. That leaves out those under 102 cm⁻¹, which together add only 0.10.", "Optical vibrations at Γ, without the longitudinal shift, run from 49 to 1130 cm⁻¹, and number 333. The lowest one's kinetic energy is 44% Zn, 35% O and 18% P, and the highest one's 57% O and 43% P. With the field that a long polar wave brings, the highest frequency in any direction is 1141 cm⁻¹."]}, "run_times": {"this_calculation": ["Our DFT code, r²SCAN DFPT Γ-point phonons, permittivity and Born charges with their ground state (112 atoms, 15 k-points, further k-points of its own for the field's response): 74 min on 16 vCPUs (Intel Xeon)."]}}